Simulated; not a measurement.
{"formula": "TiTaCrCo", "space_group": "F-43m", "property": "Bader charges", "method": {"name": "r²SCAN, with Bader's analysis of the density", "program": "our DFT code", "known_error": "In our tests on over 100 crystals, our DFT code's and VASP's mean charges of an element differed by 0.01 e in the median, and by about 0.3 e at most, in perchlorates, where our DFT code's match a calculation with all the electrons."}, "notes": ["A Bader charge is not an oxidation state: in a salt it's usually smaller, and in an alloy it also counts how the atoms share the space.", "Our own script averages the atoms' charges, and gives any maximum of the density on a bond between two like atoms of a non-metal or metalloid to those atoms.", "Electrons between the atoms, as in an electride, count as an atom's unless the density has a maximum there.", "The values leave out spin–orbit coupling.", "The remaining notes are on the crystal's structure and ground state.", "r²SCAN puts the magnetic metals Cr, Fe and Co too low in energy beside many of their compounds, so one that has been made can seem unstable, most of all where that element is among its competing phases.", "r²SCAN can give a metal moments that are too large, or that the real one lacks, and can choose the wrong order."], "values": {"mean_charges_e": {"Ti": 1.26, "Ta": 0.43, "Cr": -0.51, "Co": -1.18}, "mean_basin_volumes_Å3": {"Ti": 9.8, "Ta": 16.0, "Cr": 14.1, "Co": 15.4}}, "structure": {"cell": {"a": 6.046}, "sites": [["Ti", "4a", 0, 0, 0], ["Ta", "4b", 0.5, 0.5, 0.5], ["Cr", "4c", 0.25, 0.25, 0.25], ["Co", "4d", 0.75, 0.75, 0.75]], "relaxed_in": "r²SCAN", "starting_structure": "a calculated one from the Alexandria database"}, "ground_state": {"method": "r²SCAN", "program": "our DFT code", "energy_above_hull_meV_per_atom": 115, "magnetic_order": "antiferromagnetic"}, "run_times": {"this_property": ["Our DFT code, r²SCAN single point with Bader charges (8 atoms, 768 k-points, spin-polarised): 8.6 min on 4 vCPUs (Intel Xeon)."]}}